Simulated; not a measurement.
{"formula": "SrAg5Sn2", "space_group": "Immm", "property": "orbital make-up of the electronic states", "method": {"name": "r²SCAN, with Löwdin's projections of the states", "program": "our DFT code", "known_error": "In our tests on 61 crystals, our DFT code and VASP agreed within 0.05 eV on a centre and 1 point on a share nine times in ten, but another choice of orbitals often changes a share by 10 to 60% of itself, and typically moves a centre by 0.1 eV, or by 0.3 for an early metal's d and 0.7 for a metal's p."}, "notes": ["Our DFT code projects the states on free atoms' orbitals, made orthogonal by Löwdin's method, and our own script averages over energy, so counts and shares are approximate.", "A shell's centre is the mean energy of the middle 80% of its filled states, over all its element's atoms, and its marks are the means around their 10% and 90% points. Its count includes its share of the bonds, so a formally empty shell has one too.", "Energies are from the Fermi level, and states are counted down to −12 eV, or −17 for Sn 5s and Sn 5p. A shell may have gaps between its marks, so its centre is a mean and needn't be a level. Weight in a distant band can pull a mark far out, and the centre too.", "Densities of states are of both spins, and are converged to about 5%, except beside narrow peaks and in dips. Those at the Fermi level are averaged over about 0.1 eV, so beside a steep edge they take in its tail.", "The rest of the states lies in shells that aren't named, such as most elements' outer s, or in no orbital, as between the atoms. Most metals' empty p shells aren't projected on, so their neighbours' counts and shares take in part of that weight.", "The empty d shell of Sr is projected on for the shares, and not for the counts.", "The d shell of Sr is wide enough to take in part of the neighbours' states, so its weight at the Fermi level can be too high.", "These states are calculated without spin–orbit coupling, which would split Sn 5p."], "structure": {"cell": {"a": 4.45, "b": 7.722, "c": 10.69}, "sites": [["Sr", "2a", 0, 0, 0], ["Ag", "2d", 0.5, 0, 0.5], ["Ag", "8l", 0, 0.1802, 0.366], ["Sn", "4j", 0.5, 0, 0.2439]], "relaxed_in": "r²SCAN", "starting_structure": "a calculated one from the Alexandria database"}, "values": {"filled_shells": {"Ag 4d": {"electrons_per_atom": 9.8, "centre_eV": -4.89, "lower_mark_eV": -5.9, "upper_mark_eV": -3.9}, "Sn 5s": {"electrons_per_atom": 1.6, "centre_eV": -7.51, "lower_mark_eV": -9.0, "upper_mark_eV": -2.5}, "Sn 5p": {"electrons_per_atom": 3.4, "centre_eV": -2.52, "lower_mark_eV": -5.7, "upper_mark_eV": -0.4}}, "states_at_the_fermi_level_per_eV_per_atom": 0.38, "mean_states_per_eV_per_atom_in_ranges_from_the_fermi_level": {"−1.5 to 0 eV": 0.39, "−0.3 to 0 eV": 0.36, "0 to 0.3 eV": 0.36, "0 to 1.5 eV": 0.31}, "shares_at_the_fermi_level_percent": {"Sn 5p": 49, "Sr 4d": 16, "Ag 4d": 10, "Sn 5s": 3, "the rest": 23}, "states_at_the_fermi_level_per_eV_per_atom_of_its_element": {"Sr 4d": 0.47, "Ag 4d": 0.058, "Sn 5s": 0.043, "Sn 5p": 0.74}}, "ground_state": {"method": "r²SCAN", "program": "our DFT code", "energy_above_hull_meV_per_atom": 86, "magnetic_order": "none"}, "notes_on_the_results": {"notes": ["Within 1.5 eV of the Fermi level the density of states, per eV and atom and averaged over about 0.1 eV, is highest (0.44) at −1.00 eV. Within 1.5 eV of the Fermi level it is lowest (0.26) at +1.45 eV."]}, "run_times": {"this_property": ["Our DFT code, r²SCAN single point with density of states, 2 runs (8 atoms, 9×9×9 k-mesh, 17×17×17 k-mesh for the density of states): 50 s each on 16 vCPUs (AMD EPYC).", "Of these, the runs added for the analysis of the shells (methods run: r²SCAN) used 13 vCPU-minutes.", "Of these, the runs added for the analysis of the Fermi level (methods run: r²SCAN) used 13 vCPU-minutes.", "A calculation may also rest on runs that weren't added for it."]}}